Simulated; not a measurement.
{"formula": "Bi2Mo3O12", "space_group": "P2_1/c", "property": "point defect", "of": {"defect": "Nb on Mo's site", "site": ["Mo", "4e", 0.4241, 0.6501, 0.1073]}, "method": {"name": "DD-RSH-CAM supercell at one k-point, with the atoms held where r²SCAN left them after a search in PBEsol, and corrected for its size", "program": "VASP 6.6.1, with our DFT code for the band gap and the permittivities, and pydefect 0.10.1 for the correction", "known_error": "Four deep acceptors' levels were 0.4 to 1.2 eV deeper than measured."}, "notes": ["Where Nb has a partly filled d or f shell, its levels are less sure, since its structures and spins are r²SCAN's, and a hybrid too can misplace such a shell.", "Only the nearest neighbours are listed, so longer bonds may be left out.", "The remaining notes are on the crystal's structure and ground state.", "With spin–orbit coupling a gap in r²SCAN is usually too narrow, so it needn't be nearer the real one than the gap without."], "caution": "Some of these results are doubtful; see the notes after them.", "structure": {"cell": {"a": 7.709, "b": 11.463, "c": 11.951, "beta": 114.61}, "sites": [["Bi", "4e", 0.09, 0.1294, 0.4181], ["Bi", "4e", 0.2634, 0.6329, 0.7562], ["Mo", "4e", 0.0435, 0.6139, 0.4191], ["Mo", "4e", 0.2601, 0.1321, 0.8006], ["Mo", "4e", 0.4241, 0.6501, 0.1073], ["O", "4e", 0.0444, 0.2087, 0.8007], ["O", "4e", 0.0606, 0.0542, 0.2394], ["O", "4e", 0.1276, 0.2108, 0.0783], ["O", "4e", 0.1345, 0.5493, 0.5777], ["O", "4e", 0.1564, 0.0584, 0.6603], ["O", "4e", 0.2219, 0.6962, 0.1489], ["O", "4e", 0.2319, 0.7043, 0.4328], ["O", "4e", 0.2962, 0.5606, 0.9791], ["O", "4e", 0.3035, 0.0289, 0.9111], ["O", "4e", 0.3754, 0.2069, 0.4284], ["O", "4e", 0.4568, 0.0503, 0.2799], ["O", "4e", 0.4881, 0.185, 0.7973]], "relaxed_in": "r²SCAN", "starting_structure": "a calculated one from the Materials Project"}, "values": {"host_band_gap_eV": 4.48, "stable_charges": [2, -1], "further_charges_may_be_stable": true, "transition_levels": [{"charges": "+2/-1", "above_valence_band_eV": 1.51, "below_conduction_band_eV": 2.97}]}, "ground_state": {"method": "r²SCAN", "program": "our DFT code", "energy_above_hull_meV_per_atom": 0, "magnetic_order": "none"}, "notes_on_the_results": {"notes": ["Charges from +3 to −1 were calculated, in a supercell of 136 atoms whose images lie 12.0 Å apart. There, at one mean-value k-point, away from Γ, VASP relaxed 15 defect structures with PBEsol, and then, with r²SCAN, the best at each charge that the defect held. A relaxation stops, often at its first step in the second functional, once it is predicted to gain under 4 meV more in the first or 8 meV in the second, and that gain is counted. One that runs out of steps may have up to 50 meV left. The size correction (after Kumagai and Oba) uses a static permittivity of 18 to 37 by axis. Of three sites it is on the one that is lowest at a charge of −1, by 0.11 and 0.16 eV in PBEsol. Its other charges were started only there, and on another site its levels may differ.", "VASP then ran DD-RSH-CAM on five of the defect's structures and on the perfect cell, with the atoms held. Those are the states that were stable in r²SCAN or might become so, and the hybrid hasn't tested any other charge. The valence-band top is the perfect cell's highest level, moved by r²SCAN's step from its k-point to the true top, and the gap of 4.5 eV is DD-RSH-CAM's by our DFT code. These values leave out spin–orbit coupling, which narrows the ground state's gap by 0.17 eV. DD-RSH-CAM's share of exact exchange falls from 100% at short range to 20% at long range, which is the inverse of the crystal's electronic permittivity, and is half way between at 0.4 Å. Where a band edge is made of d levels whose shell isn't full, DD-RSH-CAM's gap can be far too wide: by 1 to 3 eV in the monoxides from MnO to NiO (Liu et al., 2020, J. Phys.: Condens. Matter 32, 015502). In our tests it is 0.7 eV too wide in TiO₂, whose shell is empty, and in LiCoO₂, whose cobalt has no moment, it is 6.5 eV where HSE06 gives 4.2.", "As the Fermi level rises through the gap, the defect's charge goes from +2 to −1. (+2/−1) lies 1.51 eV above the valence-band top and 2.97 eV below the conduction-band bottom. It takes more than one electron at once (negative U), and there the charge +1 lies 0.07 eV higher and 0 lies 0.57 eV higher.", "Counting from the valence-band top, the study from r²SCAN's energies, in HSE06's gap of 3.7 eV, has (+2/−1) at 0.71 eV. That puts (+2/−1) 2.97 eV below HSE06's conduction-band bottom.", "At a charge of −1, it has 4 O at 1.81 to 2.00 Å, where Mo had 4 O at 1.71 to 1.90 Å. At a charge of +2, with one unpaired electron and 91% of the atoms' spin on two O, it has 6 O at 1.87 to 2.21 Å, where Mo had 5 O at 1.71 to 2.17 Å, and lies 0.8 Å off the site, and one O atom has moved 1.3 Å off its site.", "At a charge of +2, DD-RSH-CAM leaves a force of 1.6 eV/Å, net of any in the perfect cell, on an atom, so that state might gain up to some tenths of an eV by relaxing.", "Another form of this crystal is 1 meV per atom lower, so this one may be unstable to a distortion that this supercell can't hold.", "The remaining notes are on the crystal's structure and ground state.", "The ground state's band edges weren't searched for again with spin–orbit coupling, so its gap with that may be too wide.", "Without spin–orbit coupling, a wide gap in r²SCAN of an oxide of Bi is typically within about 10% of the measured edge of absorption."]}, "run_times": {"this_property": ["Our DFT code, r²SCAN DFPT permittivity and Born charges with their ground state (68 atoms, 20 k-points, further k-points of its own for the field's response): 2.1 min on 16 vCPUs (AMD EPYC).", "Our DFT code, RPA@r²SCAN dielectric matrix at one q-point with its ground state (68 atoms, 1 k-point, 4,005 empty bands, 100 eV screening cutoff): 6.5 min on 16 vCPUs (AMD EPYC).", "Our DFT code, DD-RSH-CAM single point (68 atoms, 6 k-points): 4.7 min on 32 vCPUs (AMD EPYC).", "Our DFT code, DD-RSH-CAM's screened stand-in single point with band energies (68 atoms, 6 k-points, bands at 3 k-points): 7.3 min on 32 vCPUs (AMD EPYC).", "Our DFT code, r²SCAN single point (68 atoms, 12 k-points): 19 s on 16 vCPUs (AMD EPYC).", "Our DFT code, HSE06 single point with band energies (68 atoms, 6 k-points, bands at 3 k-points): 7.0 min on 32 vCPUs (AMD EPYC).", "Our DFT code, r²SCAN single point with band energies (68 atoms, 24 k-points, bands at 4 k-points): 31 s on 16 vCPUs (AMD EPYC).", "Our DFT code, r²SCAN DFPT Γ-point phonons, permittivity and Born charges with their ground state (68 atoms, 20 k-points, further k-points of its own for the field's response): 13 min on 16 vCPUs (AMD EPYC).", "pydefect, finite-size charge corrections, 27 runs: 2 to 12 s each on 4 vCPUs, summing to 1.8 min.", "Its runs, timed or not, include those on the perfect crystal, and the semilocal search for the defect's structures."]}}